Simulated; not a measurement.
{"formula": "Zn(NO3)2·2H2O", "space_group": "P2_1/c", "property": "Bader charges", "method": {"name": "r²SCAN+rVV10, with Bader's analysis of the density", "program": "our DFT code", "known_error": "In our tests on over 100 crystals, our DFT code's and VASP's mean charges of an element differed by 0.01 e in the median, and by about 0.3 e at most, in perchlorates, where our DFT code's match a calculation with all the electrons."}, "notes": ["Sites are numbered by element in the order of the structure's list, and are given only where an element's atoms differ by 0.05 e or more.", "A Bader charge is not an oxidation state: in a salt it's usually smaller, and in an alloy it also counts how the atoms share the space.", "Our own script averages the atoms' charges, and gives any maximum of the density on a bond between two like atoms of a non-metal or metalloid to those atoms.", "The remaining notes are on the crystal's structure and ground state.", "The gap in r²SCAN+rVV10 is typically 20 to 30% too narrow, by our tests."], "values": {"mean_charges_e": {"Zn": 1.45, "N": 0.91, "H": 0.64, "O": -0.73}, "charges_of_unlike_sites_e": {"O1": -0.6, "O2": -1.21, "O3": -0.62, "O4": -0.48}, "mean_basin_volumes_Å3": {"Zn": 8.8, "N": 5.5, "H": 1.8, "O": 13.9}}, "structure": {"cell": {"a": 5.575, "b": 5.9, "c": 8.422, "beta": 90.69}, "sites": [["Zn", "2a", 0, 0, 0], ["N", "4e", 0.2541, 0.148, 0.3021], ["H", "4e", 0.2054, 0.6665, 0.1079], ["H", "4e", 0.4119, 0.7197, 0.5165], ["O", "4e", 0.0485, 0.111, 0.2423], ["O", "4e", 0.2406, 0.7551, 0.5092], ["O", "4e", 0.266, 0.2365, 0.93], ["O", "4e", 0.4366, 0.0765, 0.2416]], "relaxed_in": "r²SCAN+rVV10", "starting_structure": "a calculated one from the Alexandria database"}, "ground_state": {"method": "r²SCAN+rVV10", "program": "our DFT code", "energy_above_hull_meV_per_atom": 0, "magnetic_order": "none"}, "run_times": {"this_property": ["Our DFT code, r²SCAN+rVV10 single point with Bader charges (30 atoms, 150 k-points): 22 s on 16 vCPUs (Intel Xeon)."]}}